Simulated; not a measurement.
{"title": "Selective deposition: binding and first reactions of H₂ [hydrogen] on Ru(0001), with a quarter layer of O in hcp hollows (2×2)", "notation": "A star marks what is bound to the surface.", "series": [{"series": "Selective deposition: H₂ [hydrogen] on each surface", "what_changes": "the surface"}, {"series": "Selective deposition: each co-reactant on Ru(0001), with a quarter layer of O in hcp hollows (2×2)", "what_changes": "the co-reactant"}], "method": {"slab": "The slab was cut from the bulk crystal, with 4 atomic layers. The lowest 2 are held at the bulk's places. For this record DFT relaxed all but the 32 held atoms of the slab's 68 (Ru₆₄O₄), in a periodic cell of 10.79 by 10.79 Å at 120° (1.01 nm²) that is 22.5 Å high.", "dft": "Plane-wave PAW DFT, with a cutoff of 540 eV (around which the plane waves fade out), a 3×3 mesh of k-points shifted from Γ by 0.5 and 0.5 of a step, Gaussian smearing of 0.2 eV and a dipole correction. Each gas is one molecule in a box, at the same cutoff. Structures were converged on r²SCAN+rVV10's own forces, to 0.03 eV/Å unless a doubt says otherwise, by our optimiser, in which a learned potential only chooses the next point. Each energy is then a single point with a search for lower electronic states, magnetic ones included. The values in optB88-vdW, rev-vdW-DF2 and RPBE are such single points on r²SCAN+rVV10's structures, and not those methods' own minima or saddles. RPBE has no dispersion term, so can put a state that dispersion binds, as it does a large adsorbed molecule, far too high.", "search_for_poses": "Poses of the whole molecule were proposed by the learned potential PET-MAD-S 1.6.0 and another learned potential, from 208 starts and by brief heating. DFT relaxed 6 of the lowest. The bound state is the lowest that stayed whole, of those and of the reactions' own starts, and a lower one may exist.", "search_for_reactions": "The sorts of reaction were chosen by rule, from the molecule's groups and the face's sites. Each was searched with the potential PET-MAD (PET-MAD-S 1.6, learned from r²SCAN without spin), with D3(BJ) added, from many docked starts at a few sites of each kind and from the lowest poses, by climbing from half-made bonds and by driving them. DFT followed the likeliest paths of the likeliest sorts, going by their tops and by how firmly their products are held. A product is its own path's, and a lower one may lie at another site. A saddle has a negative curvature in DFT, and was followed down on both sides. No barrier was searched for between the gas, the bound state and a path's own start. A lower path, or another reaction altogether, may exist.", "warnings": "The optimiser's points go through the program's interface for dynamics, which can warn of a trajectory's energy whenever the search jumps to an unrelated structure. A real change of electronic state at a given structure shows against its single point, and is then listed as a doubt.", "states": "All of these are r²SCAN+rVV10's, unless a key names another method. An atom's number is its place in the cell, and a bonded neighbour is any atom within about 1.3 times the sum of the covalent radii, which at a saddle can be a mere contact. Energies count from the surface before the step, with any arriving gas far away. An imaginary wavenumber is from DFT's curvature along a direction that the optimiser's model gave, so its size is a lower limit. Where a molecule has no bound empty level, its LUMO is a state of its box. A d band's centre is taken from 10 eV below the Fermi level to 5 eV above. The dipole is the whole cell's, and is positive where its positive end is on top. Lists of vibrations hold the other atoms still, and so can give a smaller imaginary one. Positions are those of the molecule and the atoms that hold it, with the vacuum along +z."}, "known_errors": ["This method's transition states missed our check against measurements: r²SCAN+rVV10 put 18 of 19, mostly of small molecules on silicon and metals, lower against the gas than experiments do, and was off by 0.38 eV on average (76% of their mean size, or 3.7 decades in a rate at 250 °C), and rev-vdW-DF2 by 0.30 eV (59%). A second check judged r²SCAN+rVV10's mean errors by pass marks that we fixed beforehand. Its measurements are mostly of small molecules, and its desorptions mostly of weakly bound ones, near 200 K. The 55 free-energy barriers to desorption from metals were 22% off, mostly too high, which passes, but is no better than guessing one value for all (rev-vdW-DF2 was 30% off, mostly too low, and misses). Without Au and Ag r²SCAN+rVV10's error is 32%, which would miss. The 31 on bare oxides and graphite were 18% off, which passes (rev-vdW-DF2 was 29% off, and misses). The 20 prefactors of desorption were 1.5 decades off, mostly too high, which only just passes, but is no better than guessing one value for all. The 16 free-energy barriers to a first reaction on metals were 26% off, mostly too low, which misses (rev-vdW-DF2 was 26% off, mostly too low, and misses). The 14 free-energy barriers to a layer's decomposition on metals were 51% off, mostly too high, which misses, and is no better than guessing one value for all (rev-vdW-DF2 was 50% off, and misses). The worst was four times too high, in a perfect layer that left its fragments no free site, and 3 more layers gave no value. The 10 chances that a precursor reacts at a collision were 4.2 decades off, too high in 8, which misses, and is no better than guessing one value for all (rev-vdW-DF2 was 4.0 decades off, too high in 8, and misses). About half of those references are our estimates from the dose that saturates a face, whereas the calculation is for its best site. The 12 chances that H₂ or CH₄ reacts at a collision with a metal were 1.6 decades off, too high in 12, which passes (rev-vdW-DF2 was 1.0 decades off, too high in 10, and passes). The 43 full layers' densities were 27% off, which misses. On metals the outcome was right for 42 of 43 molecules that react on heating, and 18 of 27 that leave whole, which misses. Another 5 of its slowest cases hadn't ended. No rate was checked for a precursor of Mo, Ru or Hf, on a native oxide, or for any precursor on a layer.", "In r²SCAN+rVV10, 39 bound states moved by 0.02 eV on average (1% of the binding), and by 0.2 eV at most. The tops of 34 fastest reactions moved by 0.11 eV (11% of the barrier): four were lower by 0.1 to 0.5 eV, and three were higher, the worst by 0.8 and 1.2 eV. Once a slower reaction's top fell by 0.5 eV, which made it the fastest. Both searches share their potentials and their rules for sites, so they can miss the same path.", "Outside the rates, energies are electronic ones, extrapolated to no smearing, with no zero-point, thermal or entropy terms and no spin–orbit coupling. They hold for this slab and coverage, and the slab's size wasn't varied for this case.", "The face is one ideal slab, without steps, defects or impurities other than any that its description names, and it carries one such molecule in each cell.", "These are calculated steps on ideal slabs, and no forecast of whether or where a film grows, even where the methods agree. A rule that we built on such steps called 22 of 50 published cases of selective deposition rightly (44%), where always saying “no selectivity” gets 25."], "binding": {"value": {"quantity": "adsorption energy, which is negative where it binds. With its sign turned it's the barrier to desorption, if none lies in the way of adsorption", "eV": {"r²SCAN+rVV10": -0.7, "optB88-vdW": -0.46, "rev-vdW-DF2": -0.54, "RPBE": -0.25}, "agreement": "The slab's 3 methods with dispersion agree on the sign, and span 0.24 eV, or 34% of r²SCAN+rVV10's value. RPBE, without dispersion, has the same sign as r²SCAN+rVV10."}, "relaxed_poses_above_the_lowest_in_r²SCAN+rVV10_eV": "0.00 (it reacted), 0.16, 0.16, 0.79, 0.79, 0.79. These are the relaxations' own energies, before any search for a lower magnetic state.", "held_by": "2 bonds between its H and the face's Ru", "shortest_distances_Å": {"its H to the face's Ru": 1.75}, "its_most_stretched_bond": "H–H, by 18%", "states": {"the surface alone": {"bonded_neighbours_Å": {"Ru54": "9 Ru at 2.55 to 2.70"}, "bader_charges_e": {"Ru54": -0.01}, "work_function_eV": 5.29, "d_band_centres_from_the_fermi_level_eV": {"Ru54": -1.7}, "dipole_e_Å": -0.09}, "the free molecule": {"bonded_neighbours_Å": {"H69": "H70 0.74", "H70": "H69 0.74"}, "bader_charges_e": {"H69": 0.0, "H70": 0.0}, "homo_lumo_gap_eV": {"r²SCAN+rVV10": 10.91}}, "the bound molecule": {"bonded_neighbours_Å": {"Ru54": "H69 1.75, H70 1.75, 9 Ru at 2.60 to 2.72", "H69": "H70 0.88, Ru54 1.75", "H70": "H69 0.88, Ru54 1.75"}, "bader_charges_e": {"Ru54": 0.02, "H69": 0.0, "H70": -0.02, "sum over the atoms from the gas": -0.02}, "work_function_eV": 5.13, "dipole_e_Å": 0.0}}, "vibrations": {"method": "r²SCAN+rVV10, harmonic, with imaginary wavenumbers written as negative", "moving_atoms": "H2", "zero_point_energy_less_the_reactants_eV": 0.11, "wavenumbers_per_cm": [2645, 1691, 913, 412, 353, 135]}, "positions_Å": "Ru54 2.69 3.13 12.33; H69 2.67 2.58 13.99; H70 2.75 3.45 14.05"}, "reactions": [{"sort": "scission of its H–H bond on the face's metal atoms", "equation": "H₂ → H* + H*, on the face's metal atoms", "reacting_bonds": {"where_the_path's_search_began": "over one Ru atom", "bonds_to_break": ["H69–H70"], "pairs_that_the_search_drew_together": ["H70–Ru64", "H69–Ru64"]}, "outcome": "One saddle was found on the path. The product has a lower form, which a learned potential found and DFT relaxed, and the way to it wasn't calculated. The reaction energy is that form's.", "values": [{"quantity": "barrier, from the bound molecule to the highest saddle", "eV": {"r²SCAN+rVV10": 0.09, "optB88-vdW": 0.14, "rev-vdW-DF2": 0.1, "RPBE": 0.12}, "agreement": "The slab's 3 methods with dispersion span 0.05 eV, about a value near zero."}, {"quantity": "energy of the highest saddle, from the reactants apart", "eV": {"r²SCAN+rVV10": -0.61, "optB88-vdW": -0.32, "rev-vdW-DF2": -0.44, "RPBE": -0.13}, "agreement": "The slab's 3 methods with dispersion agree on the sign, and span 0.29 eV, or 48% of r²SCAN+rVV10's value. RPBE, without dispersion, has the same sign as r²SCAN+rVV10."}, {"quantity": "reaction energy with all the products on the surface, from the reactants apart", "eV": {"r²SCAN+rVV10": -0.86, "optB88-vdW": -0.55, "rev-vdW-DF2": -0.68, "RPBE": -0.36}, "agreement": "The slab's 3 methods with dispersion agree on the sign, and span 0.31 eV, or 36% of r²SCAN+rVV10's value. RPBE, without dispersion, has the same sign as r²SCAN+rVV10."}], "notes": ["In the potential, 2 of the 31 paths that were found reached the product with no saddle."], "states": [{"state": "the path's start", "is": "a minimum", "energy_eV": -0.7, "lengths_Å": {"H69–H70": 0.88, "H70–Ru64": 1.75, "H69–Ru64": 1.75}, "bonded_neighbours_Å": {"Ru64": "H70 1.75, H69 1.75, 9 Ru at 2.60 to 2.72", "H69": "H70 0.88, Ru64 1.75", "H70": "H69 0.88, Ru64 1.75"}, "bader_charges_e": {"Ru64": 0.02, "H69": -0.02, "H70": 0.0, "sum over the atoms from the gas": -0.02}, "work_function_eV": 5.13, "dipole_e_Å": 0.0}, {"state": "the saddle", "is": "a saddle", "energy_eV": -0.61, "lengths_Å": {"H69–H70": 1.23, "H70–Ru64": 1.66, "H69–Ru64": 1.64}, "imaginary_wavenumber_per_cm": 755, "bonded_neighbours_Å": {"Ru64": "H69 1.64, H70 1.66, 9 Ru at 2.59 to 2.74", "H69": "Ru64 1.64", "H70": "Ru64 1.66"}, "bader_charges_e": {"Ru64": 0.04, "H69": -0.08, "H70": -0.07, "sum over the atoms from the gas": -0.15}, "work_function_eV": 5.25, "dipole_e_Å": -0.07}, {"state": "the path's end", "is": "a minimum", "energy_eV": -0.73, "lengths_Å": {"H69–H70": 1.94, "H70–Ru64": 1.76, "H69–Ru64": 1.62}, "bonded_neighbours_Å": {"Ru64": "H69 1.62, H70 1.76, 9 Ru at 2.57 to 2.76", "H69": "Ru64 1.62", "H70": "Ru64 1.76, Ru59 1.94, Ru63 1.94"}, "bader_charges_e": {"Ru64": 0.09, "H69": -0.14, "H70": -0.19, "sum over the atoms from the gas": -0.33}, "work_function_eV": 5.36, "dipole_e_Å": -0.13, "other_bonds_since_the_reactants": "Ru59–H70 and Ru63–H70 formed"}, {"state": "the settled product", "bonded_neighbours_Å": {"Ru64": "H70 1.84, H69 1.84, 9 Ru at 2.59 to 2.74", "H69": "Ru64 1.84, Ru61 1.89, Ru60 1.91", "H70": "Ru64 1.84, Ru63 1.89, Ru59 1.90"}, "bader_charges_e": {"Ru64": 0.11, "H69": -0.23, "H70": -0.23}, "work_function_eV": 5.33, "dipole_e_Å": -0.1}], "vibrations_at_its_top": {"method": "r²SCAN+rVV10, harmonic, with imaginary wavenumbers written as negative", "moving_atoms": "H2", "zero_point_energy_less_the_reactants_eV": 0.03, "wavenumbers_per_cm": [1954, 1785, 460, 384, 343, -752]}, "positions_Å": {"the saddle": "Ru64 5.39 7.81 12.32; H69 5.41 8.02 13.95; H70 5.38 6.83 13.67", "the settled product": "Ru59 4.10 5.39 12.40; Ru60 2.67 7.87 12.40; Ru61 3.97 10.10 12.40; Ru63 6.68 5.40 12.40; Ru64 5.40 7.80 12.32; H69 4.13 8.53 13.43; H70 5.40 6.33 13.43"}}, {"sort": "scission of its H–H bond at the face's O", "equation": "H₂ → H* + H*, with one H going to the face's O", "reacting_bonds": {"where_the_path's_search_began": "with the molecule's H brought to an O atom bonded to three Ru, and its H to a Ru atom bonded to nine Ru", "bonds_to_form": ["H70–O67"], "bonds_to_break": ["H69–H70"], "pairs_that_the_search_drew_together": ["H69–Ru62"]}, "outcome": "One saddle was found on the path. The product has a lower form, which a learned potential found and DFT relaxed, and the way to it wasn't calculated. The reaction energy is that form's.", "values": [{"quantity": "barrier, from the bound molecule to the highest saddle", "eV": {"r²SCAN+rVV10": 1.27, "optB88-vdW": 1.21, "rev-vdW-DF2": 1.19, "RPBE": 1.18}, "agreement": "The slab's 3 methods with dispersion span 0.08 eV, or 6% of r²SCAN+rVV10's value."}, {"quantity": "energy of the highest saddle, from the reactants apart", "eV": {"r²SCAN+rVV10": 0.56, "optB88-vdW": 0.75, "rev-vdW-DF2": 0.65, "RPBE": 0.93}, "agreement": "The slab's 3 methods with dispersion agree on the sign, and span 0.19 eV, or 34% of r²SCAN+rVV10's value. RPBE, without dispersion, has the same sign as r²SCAN+rVV10."}, {"quantity": "reaction energy with all the products on the surface, from the reactants apart", "eV": {"r²SCAN+rVV10": -0.44, "optB88-vdW": -0.24, "rev-vdW-DF2": -0.34, "RPBE": -0.08}, "agreement": "The slab's 3 methods with dispersion agree on the sign, and span 0.20 eV, or 45% of r²SCAN+rVV10's value. RPBE, without dispersion, has the same sign as r²SCAN+rVV10."}], "states": [{"state": "the saddle", "is": "a saddle", "energy_eV": 0.56, "lengths_Å": {"H70–O67": 1.28, "H69–H70": 1.1, "H69–Ru62": 1.74}, "angles_deg": {"H69–H70–O67": 177}, "imaginary_wavenumber_per_cm": 1509, "bonded_neighbours_Å": {"Ru62": "H69 1.74, 9 Ru at 2.58 to 2.76", "O67": "Ru58 2.07, Ru57 2.07, Ru53 2.25", "H69": "Ru62 1.74", "H70": "none"}, "bader_charges_e": {"Ru62": 0.06, "O67": -1.01, "H69": -0.27, "H70": 0.4, "sum over the atoms from the gas": 0.13}, "work_function_eV": 5.26, "dipole_e_Å": -0.07}, {"state": "the settled product", "bonded_neighbours_Å": {"Ru62": "H69 1.86, 9 Ru at 2.56 to 2.73", "O67": "H70 0.96, Ru53 2.18, Ru58 2.18, Ru54 2.18", "H69": "Ru62 1.86, Ru57 1.87, Ru61 1.95", "H70": "O67 0.96"}, "bader_charges_e": {"Ru62": 0.05, "O67": -1.16, "H69": -0.26, "H70": 0.61}, "work_function_eV": 4.83, "dipole_e_Å": 0.17}]}], "rates": {"about": "Rates are by transition-state theory, from each named method's energies on r²SCAN+rVV10's structures, with a value for each temperature. The spread is the range of the methods' logarithms. rev-vdW-DF2 and optB88-vdW are close kin, so their agreement shows little. Gases are ideal, with their translation, rigid rotation, symmetry number and spin. Calculated vibrations are r²SCAN+rVV10's harmonic ones, of the whole molecule and of the surface's light atoms that it engages. A small imaginary one counts as real, and any under 50 cm⁻¹ is raised to that. Estimated vibrations come from a rule of ours, which turns a gas's rigid motions into soft vibrations and is fitted to calculated ones, so their prefactors are only typical ones. On 919 calculated states, most of them outside that fit, it misses the free energy's thermal part by 12% on average (about 13-fold in a rate at 280 °C), and by far more with bulky ligands, so it's shifted to match a like calculated state where there is one. Every site is taken to cover 0.2 nm², to match the calculated one, to ignore its neighbours and to trap each molecule that strikes it while it's empty. Desorption follows from that by detailed balance. “At once” marks a constant over kT/h, about 10¹³ s⁻¹, where this theory fails and no spread is given. A reaction's rate is how fast an unreacted site is converted for good, if that were its only reaction. A product can fall back until its by-product leaves, or until a further step uses it up, which is assumed to take a second. Only the time that a site spends unreacted is counted, so a rate can exceed that step's. An H atom that splits off an arriving molecule on a metal is assumed not to return. The rate includes the wait for a molecule, so it can't exceed the collisions, and methods that all reach that limit may still differ on the barrier. Tunnelling, other conformers and a weakly bound molecule's free gliding are left out, so the spread isn't the whole error. These are single steps on an ideal face, and not rates of growth.", "celsius": [150, 250, 350, 450], "gas_pressure_Pa": 10, "log10_collisions_with_a_site_per_second": [5.3, 5.2, 5.2, 5.1], "the_whole_molecule": {"vibrations": "calculated", "entropy_of_adsorption_J_per_mol_K_at_250_C_and_1_bar": -111, "desorption": {"log10_prefactor_per_second_at_250_C": 14.8, "arrhenius_activation_energy_eV_at_250_C": {"r²SCAN+rVV10": 0.63, "rev-vdW-DF2": 0.47, "optB88-vdW": 0.39}, "log10_rate_constant_per_second": {"r²SCAN+rVV10": [7.3, 8.7, 9.7, 10.4], "rev-vdW-DF2": [9.2, 10.3, 11.0, 11.5], "optB88-vdW": [10.1, 11.0, 11.6, 12.0], "spread": [2.8, 2.3, 1.9, 1.6]}}, "log10_share_of_sites_taken_if_it_did_not_react": {"r²SCAN+rVV10": [-2.0, -3.5, -4.5, -5.2], "rev-vdW-DF2": [-3.9, -5.1, -5.8, -6.4], "optB88-vdW": [-4.9, -5.8, -6.5, -6.9], "spread": [2.9, 2.3, 2.0, 1.7]}}, "reactions": [{"equation": "H₂ → H* + H*, on the face's metal atoms", "note": "By r²SCAN+rVV10 at 150 °C its H could return within a second, so its rate holds only if that H is carried off.", "vibrations": "calculated", "over_its_transition_state_from_the_bound_molecule": {"log10_prefactor_per_second_at_250_C": 12.9, "arrhenius_activation_energy_eV_at_250_C": {"r²SCAN+rVV10": 0.03, "rev-vdW-DF2": 0.05, "optB88-vdW": 0.08}, "log10_rate_constant_per_second": {"r²SCAN+rVV10": [12.5, 12.6, 12.6, 12.7], "rev-vdW-DF2": [12.3, 12.4, 12.5, 12.5], "optB88-vdW": [11.9, 12.1, 12.2, 12.3], "spread": [0.6, 0.5, 0.4, 0.4]}}, "log10_reverse_rate_constant_per_second": {"r²SCAN+rVV10": [10.6, 11.2, 11.7, 12.0], "rev-vdW-DF2": [10.6, 11.3, 11.7, 12.0], "optB88-vdW": [10.9, 11.5, 11.8, 12.1], "spread": [0.3, 0.3, 0.1, 0.1]}, "log10_chance_that_a_colliding_molecule_reacts_before_it_leaves": {"r²SCAN+rVV10": [0.0, 0.0, 0.0, 0.0], "rev-vdW-DF2": [0.0, 0.0, 0.0, 0.0], "optB88-vdW": [0.0, 0.0, -0.1, -0.2], "spread": [0.0, 0.0, 0.1, 0.2]}, "log10_rate_per_site_per_second_if_it_were_the_only_reaction": {"r²SCAN+rVV10": [5.3, 5.2, 5.2, 5.1], "rev-vdW-DF2": [5.3, 5.2, 5.2, 5.1], "optB88-vdW": [5.2, 5.2, 5.1, 4.9], "spread": [0.1, 0.0, 0.1, 0.2]}}, {"equation": "H₂ → H* + H*, with one H going to the face's O", "note": "By r²SCAN+rVV10 at 150 °C its product mostly falls back, so its rate rests on the assumed further step, and would be higher if that is quicker.", "vibrations": "calculated and estimated", "over_its_transition_state_from_the_bound_molecule": {"log10_prefactor_per_second_at_250_C": 12.9, "log10_rate_constant_per_second": {"r²SCAN+rVV10": [-1.6, 1.2, 3.1, 4.4], "rev-vdW-DF2": [-0.6, 1.9, 3.7, 5.0], "optB88-vdW": [-0.9, 1.8, 3.5, 4.8], "spread": [1.0, 0.7, 0.6, 0.6]}}, "log10_rate_per_site_per_second_if_it_were_the_only_reaction": {"r²SCAN+rVV10": [-5.7, -6.7, -7.3, -7.8], "rev-vdW-DF2": [-6.9, -7.6, -8.1, -8.5], "optB88-vdW": [-8.0, -8.6, -8.9, -9.2], "spread": [2.3, 1.9, 1.6, 1.4]}}]}, "run_times": ["placing of the adsorbate's starts, by geometry alone: 2 s on 4 vCPUs (Intel Xeon).", "relaxations with a learned potential, and not DFT, 2 runs (70 atoms): 2 to 10 s each on one shared H100.", "anneals by molecular dynamics, and relaxations with a learned potential, and not DFT, 3 runs (70 atoms): 49 to 56 s each on one shared H100.", "search for poses with the learned potential PET-MAD-S 1.6.0 and D3 (70 atoms): 663 s on 16 vCPUs (AMD EPYC).", "r²SCAN+rVV10 relaxation, with the learned potential PET-MAD choosing the steps, 12 runs (68 to 70 atoms): 100 to 712 s each on 16 vCPUs (AMD EPYC, Intel Xeon).", "r²SCAN+rVV10 single point, with a search for lower electronic states, 13 runs (68 to 70 atoms): 684 to 2,096 s each on 16 vCPUs (AMD EPYC, Intel Xeon).", "r²SCAN+rVV10 relaxation of a molecule in the DFT code, with the learned potential PET-MAD choosing the steps (2 atoms): 13 s on 8 vCPUs (AMD EPYC).", "r²SCAN+rVV10 single point of a molecule in the DFT code, with a search for lower electronic states (2 atoms): 18 s on 8 vCPUs (AMD EPYC).", "search for the step's paths with the learned potential PET-MAD and D3(BJ), 2 runs (70 atoms): 821 to 1,456 s each on 16 vCPUs (AMD EPYC).", "r²SCAN+rVV10 search for saddles and their ends in the DFT code, with the learned potential PET-MAD choosing the steps, 2 runs (70 atoms): 1,708 to 2,272 s each on 32 vCPUs (Intel Xeon).", "rev-vdW-DF2 single point, with a search for lower electronic states, 4 runs (68 to 70 atoms): 225 to 1,089 s each on 16 vCPUs (AMD EPYC, Intel Xeon).", "optB88-vdW single point, with a search for lower electronic states, 4 runs (68 to 70 atoms): 222 to 338 s each on 16 vCPUs (AMD EPYC, Intel Xeon).", "RPBE single point, with a search for lower electronic states, 4 runs (68 to 70 atoms): 232 to 452 s each on 16 vCPUs (AMD EPYC, Intel Xeon).", "rev-vdW-DF2 single point of a molecule in the DFT code, with a search for lower electronic states (2 atoms): 10 s on 8 vCPUs (AMD EPYC).", "optB88-vdW single point of a molecule in the DFT code, with a search for lower electronic states (2 atoms): 10 s on 8 vCPUs (AMD EPYC).", "RPBE single point of a molecule in the DFT code, with a search for lower electronic states (2 atoms): 6 s on 8 vCPUs (AMD EPYC).", "rev-vdW-DF2 single points on 3 structures in the DFT code, with a search for lower electronic states, 2 runs (70 atoms): 2,221 to 2,682 s each on 16 vCPUs (Intel Xeon).", "optB88-vdW single points on 3 structures in the DFT code, with a search for lower electronic states, 2 runs (70 atoms): 800 to 992 s each on 16 vCPUs (AMD EPYC, Intel Xeon).", "RPBE single points on 3 structures in the DFT code, with a search for lower electronic states, 2 runs (70 atoms): 662 to 680 s each on 16 vCPUs (AMD EPYC).", "r²SCAN+rVV10 force constants by finite differences in the DFT code, 3 runs (70 atoms): 413 to 716 s each on 16 vCPUs (AMD EPYC, Intel Xeon).", "r²SCAN+rVV10 force constants by finite differences in the DFT code (2 atoms): 25 s on 8 vCPUs (AMD EPYC)."]}